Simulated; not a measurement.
{"material": "amorphous Ge₂₇Te₃₆Se₂₇S₁₀", "family": "selector and phase-change alloys", "design": {"base": "Te", "second": "Ge", "second_percent": 27, "third": "S", "third_percent": 10, "fourth": "Se", "fourth_percent": 27}, "nominal_atomic_percent": {"Ge": 27.0, "S": 10.0, "Se": 27.0, "Te": 36.0}, "method": "One cell of this glass, which learned potentials quenched from the melt and DFT then relaxed. One cell's values scatter about the glass's. The melts were cooled under a load, which was chosen to bring six trial glasses near their measured densities. So fast a quench leaves more disorder than a real glass has, and the composition may really crystallise or unmix. VASP then calculated the cells in r²SCAN+rVV10 at one k-point, without spin. A learned potential proposes how the ions follow a strain or a field, and directions in which it slides are pinned. That can leave one cell's modulus a fifth too high. The moduli are Voigt's averages, an upper bound. Neighbours are counted within 0.4 Å of the sum of their covalent radii but not across four-membered rings, and their means are over the atoms. The mean bond length averages each kind of bond's median. The formation energy is from the elements' crystals and molecules, with no correction. The electrons' responses are plain r²SCAN's. The spectrum is of independent electrons on a finer mesh, with the empty bands raised by HSE06's shift. Tauc's line is fitted where α is 100,000 to 400,000 per cm. The index is at 1550 nm, from that spectrum alone. The index leaves out the defects' absorption, below the Tauc gap or under 0.25 eV in r²SCAN. A nearly gapless cell's index can be a fifth from the others'.", "check_against_measurements": {"summary": "Against measurements on chalcogenide films and glasses, this method's mean error, and its root-mean-square error in a change, were: density 3% low and 4% (32 cases, and 1 with no value); Young's modulus 14% low and 20% (32 cases); index 7% high and 11% (18 cases); dielectric constant κ 4% high and 24% (8 cases, and 2 with no value); Tauc gap 22% low and 29% (27 cases). Over amorphous materials of all sorts, they were 1% high and 2% for 50 bond lengths, and 1% high and 13% for 53 coordination numbers. Between like materials the Tauc gap did no better than predicting no change. There were too few cases to judge dielectric constant κ. No formation energy or thermal conductivity was compared.", "properties": {"density": {"bar": "met", "least_change_taken_as_resolved": "10%"}, "Young's modulus": {"bar": "missed, with an error in a change of 20%, against a bar of 13% and 44% for predicting no change", "least_change_taken_as_resolved": "22%"}, "refractive index": {"bar": "missed, with an error in a change of 11%, against a bar of 3.5% and 22% for predicting no change", "least_change_taken_as_resolved": "13%"}, "mean bond length": {"bar": "missed, with an error in a change of 2.7% among films, against a bar of 2% and 22% for predicting no change", "least_change_taken_as_resolved": "4%"}, "mean coordination number": {"bar": "missed, with an error in a change of 13% (15% among films), against a bar of 10% and 69% for predicting no change", "least_change_taken_as_resolved": "17%"}}, "failed": {"Tauc gap, between like materials": "an error in a change of 29%, against a bar of 9% and 24% for predicting no change"}}, "atoms_in_the_cell": {"Ge": 27, "S": 10, "Se": 27, "Te": 36}, "density_g_per_cm3": 4.738, "youngs_modulus_gpa": 20.788, "mean_coordination": 2.58, "mean_bond_length_angstrom": 2.509, "formation_energy_ev_per_atom": -0.081, "static_dielectric_constant": 15.983, "refractive_index": 3.339, "tauc_gap_ev": 0.847, "bulk_modulus_gpa": 17.571, "shear_modulus_gpa": 7.978, "electronic_dielectric_constant": 10.141, "hse06_gap_between_levels_at_gamma_ev": 1.171, "failures": [], "structure_from_the_learned_potential": {"cubic_cell_side_angstrom": 14.708, "positions_angstrom": {"Ge": [[1.982, 1.76, 5.768], [1.781, 6.683, 2.087], [5.544, 14.478, 0.558], [8.555, 11.636, 11.138], [0.324, 1.473, 12.296], [2.373, 2.375, 9.583], [14.544, 1.209, 0.901], [6.566, 8.504, 11.519], [2.165, 11.548, 7.387], [8.895, 2.93, 11.524], [8.08, 14.455, 3.246], [0.554, 4.6, 7.442], [4.877, 7.115, 4.097], [4.633, 10.587, 4.383], [5.103, 1.512, 3.671], [11.52, 4.773, 7.408], [8.105, 2.934, 4.791], [9.949, 5.252, 10.946], [13.716, 4.364, 1.877], [14.12, 13.564, 6.896], [10.892, 0.988, 5.867], [14.695, 12.816, 14.225], [9.273, 8.607, 13.78], [8.255, 6.51, 5.4], [8.085, 8.686, 4.122], [6.094, 2.164, 12.457], [9.691, 7.621, 9.707]], "S": [[1.53, 1.583, 14.283], [1.078, 13.266, 8.359], [8.962, 4.899, 4.041], [14.607, 2.503, 2.696], [3.439, 8.701, 4.751], [13.802, 14.155, 12.698], [2.901, 1.342, 3.754], [5.871, 3.27, 4.769], [8.846, 1.827, 2.996], [1.38, 3.91, 5.476]], "Se": [[8.745, 1.917, 6.804], [6.455, 7.969, 2.513], [7.762, 13.73, 1.008], [13.48, 6.235, 7.457], [6.874, 2.594, 10.27], [12.129, 3.26, 5.769], [0.645, 10.535, 11.623], [7.728, 6.988, 12.967], [6.086, 14.232, 4.483], [13.885, 11.684, 5.441], [7.363, 8.228, 9.296], [0.49, 7.512, 3.892], [2.588, 8.573, 0.936], [6.535, 10.841, 12.125], [0.191, 13.714, 1.745], [0.117, 2.824, 8.91], [2.274, 0.567, 11.035], [5.954, 6.329, 6.091], [8.04, 2.679, 13.741], [3.79, 13.066, 1.419], [11.53, 3.885, 9.612], [14.654, 0.596, 5.354], [5.291, 1.979, 1.338], [0.557, 5.459, 0.428], [8.161, 12.039, 8.794], [3.657, 5.41, 2.912], [9.343, 5.921, 7.525]], "Te": [[1.614, 8.225, 9.244], [3.061, 12.495, 5.13], [11.752, 9.193, 8.631], [3.507, 4.576, 10.568], [4.085, 3.682, 13.095], [3.991, 8.017, 11.881], [11.658, 8.16, 5.025], [5.352, 14.378, 12.713], [5.148, 10.917, 1.814], [3.786, 1.485, 7.569], [11.179, 7.276, 0.208], [10.41, 10.175, 6.512], [13.89, 9.756, 2.124], [2.177, 11.725, 13.313], [8.403, 10.415, 0.616], [0.341, 8.318, 12.951], [9.415, 13.744, 12.46], [10.283, 9.278, 2.737], [11.354, 3.676, 1.121], [12.883, 10.881, 14.584], [13.378, 5.679, 4.083], [11.164, 13.046, 0.67], [11.912, 14.324, 8.065], [12.271, 1.572, 14.3], [4.193, 6.938, 14.402], [10.525, 0.92, 10.758], [2.607, 6.169, 7.722], [11.953, 5.685, 12.674], [9.656, 12.866, 4.525], [13.911, 7.05, 10.774], [6.917, 10.441, 5.683], [12.056, 13.464, 3.186], [4.052, 10.831, 9.08], [10.363, 9.718, 11.66], [0.19, 9.84, 7.011], [5.822, 13.003, 8.738]]}}, "structure_relaxed_by_dft": {"cubic_cell_side_angstrom": 14.67, "positions_angstrom": {"Ge": [[1.881, 1.946, 5.646], [1.669, 6.613, 1.983], [5.361, 14.416, 0.542], [8.667, 11.756, 10.926], [0.268, 1.361, 12.214], [2.256, 2.574, 9.46], [14.508, 1.081, 0.883], [6.759, 8.568, 11.625], [2.403, 11.672, 7.38], [8.767, 3.016, 11.442], [8.026, 14.339, 3.101], [0.232, 4.679, 7.271], [4.72, 7.033, 4.118], [4.666, 10.49, 4.38], [5.036, 1.489, 3.582], [11.293, 4.593, 7.365], [8.114, 2.765, 4.722], [9.881, 5.264, 10.835], [13.567, 4.239, 1.716], [14.248, 13.602, 6.862], [10.916, 0.859, 5.714], [0.161, 12.552, 14.254], [9.862, 8.896, 13.55], [7.956, 6.236, 5.61], [7.945, 8.473, 4.522], [5.943, 2.131, 12.373], [9.564, 7.42, 9.228]], "S": [[1.489, 1.577, 14.213], [1.242, 13.341, 8.326], [8.896, 4.817, 4.155], [14.355, 2.385, 2.674], [3.315, 8.691, 4.679], [13.883, 13.847, 12.698], [2.822, 1.473, 3.657], [5.897, 3.188, 4.686], [8.92, 1.716, 2.914], [1.055, 4.017, 5.275]], "Se": [[8.721, 1.631, 6.69], [6.472, 7.858, 2.688], [7.598, 13.769, 0.838], [13.059, 6.267, 7.196], [6.772, 2.541, 10.18], [12.024, 3.107, 5.746], [0.802, 10.292, 11.778], [8.04, 7.37, 13.225], [6.015, 14.141, 4.338], [14.087, 11.73, 5.41], [7.178, 7.933, 9.378], [0.179, 7.459, 3.637], [2.563, 8.517, 0.93], [6.718, 10.938, 12.026], [0.21, 13.58, 1.772], [14.655, 2.844, 8.759], [2.311, 0.753, 10.898], [5.61, 6.121, 6.145], [7.916, 2.678, 13.641], [3.775, 12.808, 1.414], [11.537, 3.838, 9.61], [14.597, 0.616, 5.258], [5.123, 1.987, 1.262], [0.654, 5.166, 0.365], [8.156, 12.226, 8.613], [3.529, 5.354, 2.893], [8.919, 5.335, 7.691]], "Te": [[1.749, 8.172, 9.22], [3.101, 12.46, 5.003], [13.178, 10.368, 9.029], [3.419, 4.741, 10.439], [3.998, 3.767, 12.964], [4.215, 8.055, 11.949], [10.604, 8.597, 6.627], [5.139, 14.307, 12.667], [5.33, 10.78, 1.864], [3.717, 1.832, 7.427], [11.448, 7.172, 0.017], [11.17, 11.357, 7.474], [13.344, 10.398, 2.503], [2.42, 11.532, 13.407], [9.179, 10.625, 0.694], [0.628, 7.887, 12.868], [9.099, 13.929, 12.332], [10.361, 8.997, 3.799], [11.252, 3.487, 0.842], [13.325, 10.382, 14.521], [12.835, 5.871, 3.555], [10.794, 13.029, 0.337], [12.052, 14.304, 8.082], [12.23, 1.153, 14.21], [4.209, 6.81, 14.382], [10.485, 1.102, 10.749], [2.393, 6.112, 7.514], [12.016, 5.505, 12.512], [9.386, 12.412, 4.211], [13.924, 6.895, 10.696], [6.726, 10.254, 5.984], [11.867, 13.005, 2.984], [4.17, 11.1, 9.237], [10.561, 9.888, 11.184], [0.449, 9.804, 7.027], [5.847, 13.288, 8.886]]}}, "run_times": ["melt and quench on a learned NEP in LAMMPS, and an anneal on PET-MAD-S 1.6, 6 runs (100 atoms): 680 to 829 s each on 4 vCPUs (AMD EPYC, Intel Xeon).", "r²SCAN+rVV10 relaxation in VASP, 6 runs (100 atoms): 759 to 2,268 s each on 16 vCPUs (AMD EPYC, Intel Xeon).", "r²SCAN response to a field in VASP, 4 runs (100 atoms): 1,454 to 3,827 s each on 16 vCPUs (AMD EPYC, Intel Xeon).", "r²SCAN+rVV10 force constants in VASP, 4 runs (100 atoms): 530 to 890 s each on 16 vCPUs (AMD EPYC, Intel Xeon).", "r²SCAN+rVV10 elastic constants in VASP, 6 runs (100 atoms): 949 to 1,512 s each on 16 vCPUs (AMD EPYC, Intel Xeon).", "HSE06 levels in VASP, 4 runs (100 atoms): 220 to 314 s each on 16 vCPUs (AMD EPYC, Intel Xeon).", "r²SCAN optical spectrum in VASP, 4 runs (100 atoms): 610 to 875 s each on 16 vCPUs (AMD EPYC, Intel Xeon)."]}